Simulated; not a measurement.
{"formula": "Ti6O2N", "space_group": "Pnnm", "property": "plasma frequency and Fermi velocity", "method": {"name": "r²SCAN", "program": "The DFT code and BoltzTraP2 26.3.1", "known_error": "In our tests on 28 metals, its plasma frequencies missed the measured ones by 13% in the median and were mostly too high, most of all in the magnets Fe and FeSn, at 1.7 and 2.6 times the measured."}, "notes": ["BoltzTraP2 interpolated the bands from 165 irreducible k-points. The sums over the Fermi surface are at 300 K, without spin–orbit coupling. The plasma frequency is Drude's, unscreened. All electrons are taken to have one mean free path λ, which isn't calculated. Correlations that make electrons heavier are left out."], "structure": {"cell": {"a": 4.744, "b": 5.148, "c": 8.933}, "sites": [["Ti", "4g", 0.2611, 0.175, 0], ["Ti", "8h", 0.2471, 0.1628, 0.3327], ["O", "4e", 0, 0, 0.1605], ["N", "2c", 0, 0.5, 0]], "relaxed_in": "r²SCAN", "starting_structure": "a calculated one from the Alexandria database"}, "values": {"plasma_frequency_eV": 2.3, "rms_fermi_velocity_1e5_m_per_s": 2.34, "resistivity_times_mean_free_path_1e-16_ohm_m2": 22.7, "lowest_plasma_frequency_eV": 1.82, "highest_plasma_frequency_eV": 2.52, "resistivity_times_mean_free_path_along_best_axis_1e-16_ohm_m2": 17.8, "resistivity_times_mean_free_path_along_worst_axis_1e-16_ohm_m2": 35.3}, "ground_state": {"method": "r²SCAN", "program": "dft", "energy_above_hull_meV_per_atom": 11, "magnetic_order": "none"}, "notes_on_the_results": {"notes": ["The plasma frequency is 2.52 eV along b, 2.49 along a and 1.82 along c, with a root mean square of 2.30. On their own k-mesh, these sums have 0.45 states per eV and atom at the Fermi level.", "The resistivity times λ is 17.8 × 10⁻¹⁶ Ω m² along b, 20.9 along a and 35.3 along c, with a harmonic mean of 22.7."]}, "run_times": {"this_property": ["r²SCAN single point with band energies, 3 runs (18 atoms, 216 k-points): from 13 s (bands at 72 k-points) to 29 s (bands at 320 k-points) on 16 vCPUs (AMD EPYC), summing to 61 s.", "BoltzTraP2, band interpolation and Boltzmann transport, 2 runs (18 atoms, 8 bands): 3 s (72 irreducible k-points) and 3 s (165 irreducible k-points) on 4 vCPUs (Intel Xeon).", "Together these used 17 vCPU-minutes."]}}